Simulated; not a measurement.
{"formula": "ScRh2PtB", "space_group": "P4/mmm", "property": "optical response and colour of a metal", "method": {"name": "r²SCAN", "program": "dft", "known_error": "In our tests on 21 metals, its reflectance near 633 nm missed the measured one by 4 percentage points in the median, but by 19 to 28 in copper, TiN and AuAl₂, and in an earlier test by 38 in VN."}, "notes": ["The spectrum is that of independent particles, without local fields or spin–orbit coupling. The free electrons' damping isn't calculated, but taken as 0.1 eV. The transitions between bands are smeared by 0.1 eV, and their lifetimes, which would smooth peaks and dips, are left out.", "A reflectance is a flat surface's at normal incidence, and the colour is that of its mirror reflection in daylight. They and ε are means over polarisations. The film is free-standing and has that mean ε, and the sunlight is AM1.5G. The sphere is far smaller than the wavelength, and a value for a range is a mean over photon energy. The dip is the lowest clear local minimum from 390 to 750 nm, and its place is only rough."], "caution": "Some of these results are doubtful; see the notes after them.", "structure": {"cell": {"a": 4.127, "c": 4.123}, "sites": [["Sc", "1a", 0, 0, 0], ["Rh", "2e", 0, 0.5, 0.5], ["Pt", "1c", 0.5, 0.5, 0], ["B", "1d", 0.5, 0.5, 0.5]], "relaxed_in": "r²SCAN", "starting_structure": "a calculated one from the Alexandria database"}, "values": {"unscreened_plasma_energy_of_free_electrons_eV": null, "polarisation_of_plasmon_and_onset": "none, as they are those of the mean ε", "lowest_plasmon_eV": null, "interband_onset_eV": null, "reflectance_percent": {"450 nm": 57, "550 nm": 58, "633 nm": 54, "650 nm": 55}, "permittivity_at_633_nm": {"ε1": 11, "ε2": 27}, "dip_in_reflectance": {"wavelength_nm": 620, "reflectance_percent": 54}, "interband_ε2": {"0.5 eV": 13, "0.75 eV": 16, "1 eV": 21, "1.25 eV": 33, "1.5 eV": 34, "2 eV": 27, "3 eV": 17, "5 eV": 7.8}, "colour_CIELAB": {"L*": 80, "a*": -3, "b*": 0, "C*": 3}, "sunlight_absorbed_by_an_opaque_piece_percent": 44, "daylight_through_a_10_nm_film_percent": 14, "width_of_hyperbolic_range_eV": 0.0, "absorption_of_a_small_sphere_in_water_um2_per_um3": {"400 to 700 nm": 10, "700 to 1350 nm": 2.4}, "mean_interband_ε2_from_800_to_2500_nm": 24}, "ground_state": {"method": "r²SCAN", "program": "dft", "energy_above_hull_meV_per_atom": 22, "magnetic_order": "none"}, "notes_on_the_results": {"notes": ["In this method it is a semimetal, whose few free carriers depend on how the Fermi level is smeared. Their plasma energy comes out about 1.2 eV (1.3 across c and 1.0 along c), which is too rough to count as a value, and the plasmon gets none either.", "Up to 8 eV, the mean ε₂ of the transitions between bands has a local peak of 36 at 1.6 eV. It is already over 1 at 0.3 eV, the lowest energy that is looked at, so no onset is given.", "The absorption of a small sphere of it in water has no strong, clear peak between 0.5 and 5 eV, but rises to 69 μm² per μm³ by 5 eV. The sphere's plasmon needs ε₁ near −3.5 and a small ε₂.", "From 3.14 eV to 3.57 eV, ε₁ is negative for one polarisation and positive for another, and that is the widest of several such stretches. But to count as hyperbolic it has to be larger in size than ε₂ in both, and no such range is 0.05 eV wide. Within that stretch it comes nearest at 3.42 eV, where ε is −2.2 + 16i across c and 2.2 + 16i along c."]}, "run_times": {"this_property": ["r²SCAN single point with independent-particle optics (5 atoms, 864 k-points, 77 bands, k·p interpolation between the k-points): 39 s on 4 vCPUs (AMD EPYC)."]}}